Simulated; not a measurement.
{"formula": "LiGaSi2O6", "space_group": "C2/c", "property": "band gap under pressure", "method": {"name": "r²SCAN, from cells of slightly less and more volume with the shape and atoms relaxed, at 0 K", "program": "dft", "known_error": "In our tests of r²SCAN on nine mostly stiff crystals without moments, the gap's dE/d ln V was on average 1.0 eV from the measured one and its dE/dP 7 meV per GPa, though a soft crystal's error per GPa can be many times that."}, "notes": ["The remaining notes are on the crystal's structure and ground state.", "The gap in r²SCAN is typically 20 to 30% too narrow, by our tests."], "values": {"gap_slope_with_pressure_meV_per_GPa": 63.6, "gap_slope_with_log_volume_eV": -7.96, "least_direct_gap_slope_with_log_volume_eV": -8.07, "hydrostatic_bulk_modulus_GPa": 125}, "structure": {"cell": {"a": 9.563, "b": 8.594, "c": 5.274, "beta": 110.34}, "sites": [["Li", "4e", 0, 0.243, 0.25], ["Ga", "4e", 0, 0.5987, 0.25], ["Si", "8f", 0.2026, 0.0912, 0.7383], ["O", "8f", 0.114, 0.4159, 0.1444], ["O", "8f", 0.133, 0.2616, 0.6707], ["O", "8f", 0.1432, -0.0034, 0.4537]], "relaxed_in": "r²SCAN", "starting_structure": "a measured one from the Crystallography Open Database"}, "ground_state": {"method": "r²SCAN", "program": "dft", "energy_above_hull_meV_per_atom": 13, "band_gap_eV": 5.38, "magnetic_order": "none"}, "notes_on_the_results": {"notes": ["With 2% less and more volume (steps of 0.02 in ln V), and the shape and atoms relaxed, the pressure changes by +2.63 and −2.38 GPa, which is a bulk modulus of 125 GPa. Each 1% of volume changes a by 0.42%, b by 0.42% and c by 0.26%, and the angles too.", "The r²SCAN gap changes by +158 meV when squeezed and by −160 meV when stretched, so dE/d ln V is −7.96 eV and dE/dP is 63.6 meV per GPa.", "The least direct gap changes by +160 meV when squeezed and by −163 meV when stretched, so its dE/d ln V is −8.07 eV and its dE/dP is 64.5 meV per GPa."]}, "run_times": {"this_property": ["r²SCAN relaxation in a fixed cell, 9 runs (20 atoms, 196 k-points): from 9 s (1 step) to 27 s (6 steps) on 16 vCPUs (AMD EPYC), summing to 2.8 min.", "r²SCAN single point with band energies, 3 runs (20 atoms, 48 k-points, bands at 36 k-points): 11 to 12 s each on 4 vCPUs (AMD EPYC), summing to 34 s.", "Together these used 47 vCPU-minutes."]}}